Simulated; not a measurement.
{"formula": "K6CdO4", "space_group": "P6_3mc", "property": "band gap", "method": {"name": "HSE06, without phonons or spin–orbit coupling, but for the values that name the coupling", "program": "dft", "known_error": "In our tests on 31 oxides and halides of Zn, Cd, Ga, In, Ge, Sn or Sb, HSE06's gap was nearly always narrower than the measured one, by 0.55 eV on average."}, "notes": ["HSE06's band edges were sought on its k-mesh, at points where the ground state's bands lie at or near their edges, and where its own levels pointed to a narrower gap. So a place that symmetry doesn't fix is usually taken from those bands, and is only rough.", "Coordinates of k are in the reciprocal axes of the conventional cell."], "values": {"band_gap_eV": 3.02, "gap_type": "indirect, but nearly direct", "valence_top_at": "near k = (0.13, 0.07, 0)", "conduction_bottom_at": "Γ", "least_direct_gap_eV": 3.03, "least_direct_gap_at": "Γ", "band_gap_with_spin_orbit_eV": 3.01}, "structure": {"cell": {"a": 8.659, "c": 6.617}, "sites": [["K", "6c", 0.1439, 0.8561, 0], ["K", "6c", 0.4634, 0.5366, 0.3311], ["Cd", "2b", "1/3", "2/3", 0.7214], ["O", "2b", "1/3", "2/3", 0.0544], ["O", "6c", 0.192, 0.808, 0.61]], "relaxed_in": "r²SCAN", "starting_structure": "a calculated one from the Materials Project"}, "ground_state": {"method": "r²SCAN", "program": "dft", "energy_above_hull_meV_per_atom": 0, "band_gap_eV": 2.16, "magnetic_order": "none"}, "notes_on_the_results": {"notes": ["At their nearest, the two edges' k-points lie 0.15 Å⁻¹ apart.", "The gap with spin–orbit coupling is HSE06's, less the 0.01 eV that the coupling takes from the gap in r²SCAN on this structure."]}, "run_times": {"this_property": ["HSE06 single point with band energies (22 atoms, 36 k-points, bands at 5 k-points): 1.7 min on 16 vCPUs (AMD EPYC).", "r²SCAN+SOC single point with band energies (22 atoms, 36 k-points, with a search for the band edges over many further k-points): 95 s on 16 vCPUs (AMD EPYC).", "Together these used 52 vCPU-minutes.", "Of these, the runs added for a study of the band edges with spin–orbit coupling (methods run: r²SCAN+SOC) used 25 vCPU-minutes.", "A calculation may also rest on runs that weren't added for it."]}}